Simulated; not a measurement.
{"formula": "Sr3IrCu", "space_group": "Pmmn", "property": "optical response and colour of a metal", "method": {"name": "r²SCAN", "program": "dft", "known_error": "In our tests on 21 metals, its reflectance near 633 nm missed the measured one by 4 percentage points in the median, but by 19 to 28 in copper, TiN and AuAl₂, and in an earlier test by 38 in VN."}, "notes": ["The spectrum is that of independent particles, without local fields or spin–orbit coupling. The free electrons' damping isn't calculated, but taken as 0.1 eV. The transitions between bands are smeared by 0.1 eV, and their lifetimes, which would smooth peaks and dips, are left out.", "A reflectance is a flat surface's at normal incidence, and the colour is that of its mirror reflection in daylight. They and ε are means over polarisations. The film is free-standing and has that mean ε, and the sunlight is AM1.5G. The sphere is far smaller than the wavelength, and a value for a range is a mean over photon energy. The dip is the lowest clear local minimum from 390 to 750 nm, and its place is only rough.", "r²SCAN puts the filled d bands of Cu too high, so any transitions from them begin too low, in a true metal by some tenths of an eV.", "The lowest plasmon is taken as the first energy at which ε₁ rises through zero with an ε₂ under 2, or under 5 if that zero is sharp. The strongest peak of energy loss can lie far higher."], "structure": {"origin_choice": 2, "cell": {"a": 4.445, "b": 9.814, "c": 6.97}, "sites": [["Sr", "2a", 0.25, 0.25, 0.2311], ["Sr", "4e", 0.25, 0.0593, 0.7099], ["Ir", "2b", 0.25, 0.75, 0.4583], ["Cu", "2b", 0.25, 0.75, 0.107]], "relaxed_in": "r²SCAN", "starting_structure": "a calculated one from the Alexandria database"}, "values": {"unscreened_plasma_energy_of_free_electrons_eV": 2.42, "least_unscreened_plasma_energy_over_polarisations_eV": 1.95, "polarisation_of_plasmon_and_onset": "along c", "lowest_plasmon_eV": 6.62, "interband_onset_eV": null, "reflectance_percent": {"450 nm": 43, "550 nm": 45, "633 nm": 45, "650 nm": 45}, "permittivity_at_633_nm": {"ε1": 0.82, "ε2": 13}, "dip_in_reflectance": {"wavelength_nm": 470, "reflectance_percent": 42}, "interband_ε2": {"0.5 eV": 49, "0.75 eV": 30, "1 eV": 22, "1.25 eV": 14, "1.5 eV": 12, "2 eV": 13, "3 eV": 9.7, "5 eV": 3.0}, "colour_CIELAB": {"L*": 73, "a*": 0, "b*": 2, "C*": 2}, "sunlight_absorbed_by_an_opaque_piece_percent": 50, "daylight_through_a_10_nm_film_percent": 37, "width_of_hyperbolic_range_eV": 0.0, "absorption_of_a_small_sphere_in_water_um2_per_um3": {"400 to 700 nm": 21, "700 to 1350 nm": 8.8}, "mean_interband_ε2_from_800_to_2500_nm": 24}, "ground_state": {"method": "r²SCAN", "program": "dft", "energy_above_hull_meV_per_atom": 72, "magnetic_order": "none"}, "notes_on_the_results": {"notes": ["The free electrons' plasma energy is 2.42 eV (2.1 along a, 1.9 along b and 3.1 along c). The plasmon is given for light polarised along c, where the crystal conducts best. With the transitions between bands, the lowest plasmon lies at 6.62 eV, where that polarisation's ε₁ rises through zero and ε₂, with the free electrons' part, is 1.6. By axis, the lowest plasmons are: none under 8 eV (a zero at 0.32 eV is too damped) along a, 7.68 eV (a zero at 0.30 eV is too damped) along b and 6.62 eV along c.", "For light polarised along c, the ε₂ of the transitions between bands is already over 1 at 0.3 eV, the lowest energy that is looked at, so no onset is given. A clear window, in which it stays under 1 just above the plasmon, is looked for only where the plasmon lies under 5 eV.", "At 633 nm, by axis, ε is 4.7 + 11i along a, 1.3 + 13i along b and −3.5 + 15i along c. Depending on the polarisation, it reflects 38% along a, 44% along b and 54% along c, a contrast of 16 points.", "The absorption of a small sphere of it in water has no strong, clear peak between 0.5 and 5 eV, but rises to 130 μm² per μm³ by 5 eV. The sphere's plasmon needs ε₁ near −3.5 and a small ε₂.", "From 1.14 eV to 3.22 eV, ε₁ is negative for one polarisation and positive for another, and that is the widest of several such stretches. But to count as hyperbolic it has to be larger in size than ε₂ in both, and no such range is 0.05 eV wide. Within that stretch it comes nearest at 2.07 eV, where ε is 3.6 + 11i along a, 1.4 + 12i along b and −4.3 + 13i along c."]}, "run_times": {"this_property": ["r²SCAN single point with independent-particle optics (10 atoms, 210 k-points, 105-point k-mesh for the optics, 189 bands, k·p interpolation between the k-points): 2.5 min on 4 vCPUs (AMD EPYC)."]}}